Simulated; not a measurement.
{"formula": "K3LiZn2F9", "space_group": "P-3m1", "property": "relaxed structure and formation energy", "method": {"name": "r²SCAN", "program": "dft", "known_error": "On oxides and halides in our tests, it missed measured formation enthalpies by 0.07 eV per atom and volumes by 1% on average. Its competing phases and elements may have used any of our builds. Put on one zero, their energies agreed within 0.13 meV per atom in nine of ten, but about one magnetic run in fifty ended in another state."}, "notes": ["A learned potential took the relaxation's first steps, and DFT finished it. No distortion of lower symmetry was looked for, except any that an order of spins or orbitals brings, so the crystal may be unstable against one.", "The hull is built from a list of measured and predicted phases of these elements, in the same method. Most of those were relaxed by a learned potential and then loosely by DFT, which in a few left the potential's cell as it was.", "The states at the Fermi level are averaged over about 0.1 eV.", "A label such as K1 counts that element's sites, in the structure's order.", "The formation energy is relative to bcc K, bcc Li, hcp Zn and F₂ molecules.", "Our list of phases has no other structure of this formula, so none was compared.", "Without a U, r²SCAN can turn an insulating oxide or halide with moments into a metal.", "r²SCAN can give a metal moments that are too large, or that the real one lacks, and can choose the wrong order."], "caution": "Some of these results are doubtful; see the notes after them.", "structure": {"cell": {"a": 5.632, "c": 6.935}, "sites": [["K", "1a", 0, 0, 0], ["K", "2d", "1/3", "2/3", 0.3461], ["Li", "1b", 0, 0, 0.5], ["Zn", "2d", "1/3", "2/3", 0.8289], ["F", "3e", 0.5, 0, 0], ["F", "6i", 0.1681, 0.8319, 0.6741]], "relaxed_in": "r²SCAN", "before_relaxation": {"source": "a calculated one from the Alexandria database", "space_group": "P-3m1", "cell": {"a": 5.758, "c": 7.092}, "sites": [["K", "1a", 0, 0, 0], ["K", "2d", "1/3", "2/3", 0.3461], ["Li", "1b", 0, 0, 0.5], ["Zn", "2d", "1/3", "2/3", 0.8291], ["F", "3e", 0.5, 0, 0], ["F", "6i", 0.1685, 0.8315, 0.6743]]}}, "values": {"formation_energy_eV_per_atom": -2.746, "energy_above_hull_meV_per_atom": 0, "cohesive_energy_eV_per_atom": 3.74, "band_gap_eV": 0.0, "states_at_fermi_level_per_eV_per_atom": 0.19, "unenhanced_sommerfeld_coefficient_mJ_per_K2_per_mol_of_atoms": 0.44, "density_g_per_cm3": 3.71, "volume_Å3_per_atom": 12.7, "magnetic_order": "ferromagnetic", "kind_of_order_is_decided_in_this_method": false, "net_moment_μB_per_formula_unit": 1.0, "dimensions_of_bonding": 3, "is_polar": false, "nearest_neighbours_Å": {"Zn–F": 1.94, "Li–F": 2.04, "K–F": 2.79}, "neighbours": {"K1": "12 F (6 at 2.79 and 6 at 2.82 Å) [KF₁₂ cuboctahedron]", "K2": "12 F (3 at 2.79, 6 at 2.82 and 3 at 2.90 Å) [KF₁₂ cuboctahedron]", "Li": "6 F at 2.04 Å [LiF₆ octahedron]", "Zn": "6 F (3 at 1.94 and 3 at 2.01 Å) [ZnF₆ octahedron]", "F1": "2 Zn at 2.01 Å (180° apart) and 4 K (2 at 2.82 and 2 at 2.90 Å)", "F2": "1 Zn at 1.94 Å, 1 Li at 2.04 Å and 4 K (2 at 2.79 and 2 at 2.82 Å)"}, "shortest_distances_of_other_pairs_Å": {"K–Zn": 3.35, "K–Li": 3.42, "K–K": 3.89, "Li–Zn": 3.97}, "lowest_mixture_of_other_formulas": [{"formula": "K4LiZn3F12", "space_group": "Im-3m", "share_of_atoms": 0.667, "formation_energy_eV_per_atom": -2.773, "structure_is_from": "Alexandria"}, {"formula": "K2LiZnF6", "space_group": "Fm-3m", "share_of_atoms": 0.333, "formation_energy_eV_per_atom": -2.687, "structure_is_from": "Alexandria"}], "energy_above_that_mixture_meV_per_atom": -1}, "notes_on_the_results": {"notes": ["Through its 6 F, Li shares corners with 6 Zn. Through its 6 F, Zn shares corners with 3 Li and 3 Zn (Zn–F–Zn 180°). That count leaves out K.", "The relaxed crystal is itself among the listed phases, one from Alexandria.", "The magnetic order is undecided, since the lowest states are too close to rank with confidence.", "The Zn ions lie on a symmetry axis and, by a rough count from the net moment, may have their d level partly filled, and no run started from a Jahn–Teller distortion that alternates from ion to ion. So r²SCAN could have missed a gap that needs such a distortion, or an order of the orbitals or charges.", "Its Fermi level lies about 0.2 eV below a gap of about 6.2 eV, with 1 hole between them for every 15 atoms."]}, "run_times": {"relaxation_and_ground_state": ["The learned potential PET-MAD, first guess at the structure, which DFT may not use (15 atoms): 11 s on 4 vCPUs (AMD EPYC).", "r²SCAN single point, 4 runs (15 atoms): from 8 s (144 k-points, light settings) to 28 s (144 k-points, spin-polarised, light settings) on 4 vCPUs (Intel Xeon), summing to 62 s.", "r²SCAN single point, 9 runs (spin-polarised): from 5 s to 11 s (both of those: 30 atoms, 72 k-points, light settings) on 16 vCPUs (AMD EPYC), summing to 67 s.", "r²SCAN relaxation (15 atoms, 288 k-points, spin-polarised, 5 steps): 18 s on 16 vCPUs (Intel Xeon).", "r²SCAN single point with band energies, 2 runs (15 atoms, 486 k-points, spin-polarised): 6 s (bands at 6 k-points) and 59 s (bands at 131 k-points) on 16 vCPUs.", "Together these used 45 vCPU-minutes."]}}